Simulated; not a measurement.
{"formula": "BaZnAs", "space_group": "C2/m", "property": "Bader charges", "method": {"name": "r²SCAN+rVV10, with Bader's analysis of the density", "program": "our DFT code", "known_error": "In our tests on over 100 crystals, our DFT code's and VASP's mean charges of an element differed by 0.01 e in the median, and by about 0.3 e at most, in perchlorates, where our DFT code's match a calculation with all the electrons."}, "notes": ["A Bader charge is not an oxidation state: in a salt it's usually smaller, and in an alloy it also counts how the atoms share the space.", "Our own script averages the atoms' charges, and gives any maximum of the density on a bond between two like atoms of a non-metal or metalloid to those atoms.", "Electrons between the atoms, as in an electride, count as an atom's unless the density has a maximum there."], "caution": "The crystal's structure or ground state is in some doubt; see the notes after the results.", "values": {"mean_charges_e": {"Ba": 1.3, "Zn": 0.06, "As": -1.36}, "mean_basin_volumes_Å3": {"Ba": 28.9, "Zn": 20.8, "As": 37.0}}, "structure": {"cell": {"a": 11.784, "b": 4.312, "c": 6.832, "beta": 92.31}, "sites": [["Ba", "4i", 0.1364, 0, 0.266], ["Zn", "4i", 0.4186, 0, 0.1184], ["As", "4i", 0.1562, 0, 0.7551]], "relaxed_in": "r²SCAN+rVV10", "starting_structure": "a calculated one from the Alexandria database"}, "ground_state": {"method": "r²SCAN+rVV10", "program": "our DFT code", "energy_above_hull_meV_per_atom": 107, "magnetic_order": "none"}, "notes_on_the_results": {"notes": ["The remaining notes are on the crystal's structure and ground state.", "The ground state's bands, in r²SCAN+rVV10, touch or overlap only slightly, and that functional can close a real gap."]}, "run_times": {"this_property": ["Our DFT code, r²SCAN+rVV10 single point with Bader charges (6 atoms, 540 k-points): 11 s on 16 vCPUs (AMD EPYC)."]}}